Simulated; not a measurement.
{"step": "Rh(acac)(cod)* → Rh(cod)* + acac*", "covered_by": "CH3*, 10 in the cell, or 5.6 a nm²", "abbreviations": {"acac": "acetylacetonate, C5H7O2", "cod": "1,5-cyclooctadiene, C8H12"}, "face": "Rh(211)", "about": "Part of a network of reactions for the thermal atomic layer deposition of Rh on itself. The slab was cut from the crystal at rev-vdW-DF2's lattice (a = 3.811 Å), and is 8.4 Å thick, with its lowest 50% of atoms held. It has (111) terraces three atoms wide, between (100) steps. In rev-vdW-DF2's tests of this slab with Cl, CO and an adatom, a finer k-mesh than the energies' moved an energy of adsorption by up to 0.02 eV (1.3%), a wider cell (where the site was the same) by 0.006 eV (0.4%), and more held layers by 0.03 eV (1.7%), where the percentages are of those energies' mean size. The clean slab has no moment in rev-vdW-DF2, but r²SCAN+rVV10 has a magnetic state that is 2 meV an atom lower, which isn't used.", "method": "Plane-wave PAW DFT in our DFT code. rev-vdW-DF2 made the structures and vibrations, from starts that learned potentials proposed, and r²SCAN+rVV10, optB88-vdW and RPBE are single points on those structures. optB88-vdW is close kin to rev-vdW-DF2, so their agreement shows little. RPBE has no dispersion, so it binds large fragments too weakly, to the slab and to each other. A star marks what is adsorbed. Energies are electronic, with no zero-point energy unless they say so. PET-MAD ran with D3 dispersion. The slab is Rh120, with its lowest 60 atoms held, in a cell of 1.78 nm² by 27.5 Å, with a dipole correction. Its k-mesh is 2×2 shifted for structures and 2×2 shifted for energies, which are extrapolated from a Gaussian smearing of 0.2 eV. Each energy had a search for lower electronic states. rev-vdW-DF2's also tested for a magnet, and the other methods have spin only where it found one. In a bond or a structure the slab's atoms are marked (s) and the layer's (l), and z is from the slab's highest atom under the layer alone. Atoms count as bonded within 1.22 times the sum of their covalent radii plus 0.1 Å, and hollows of different stacking aren't told apart. Wavenumbers are with the slab held still, so by the reduced mass the stretch of a bond to one of its atoms is too low, by up to about half where that atom is much the lighter. The layer is held still too, so the stretch of a heavy atom's bond to one of its light atoms can be several times too low. The layer's copies are spectators, and whatever the equation names is added to them. Every structure has that same count, which stay whole on the slab but are arranged anew, and its energy is taken against the layer alone, as its own search arranged it, which needn't be the lowest way. What is added can squeeze the spectators into the rest of a small cell, which can cost more than on a wide face at this coverage. Only a metal atom that is added, bare or in a complex, may bond to spectators, and not if one of its ligands is their like. Any other bond to one counts as another species, and so as another step. Whether such a layer would form, or last at a process's temperature, isn't tested here. Each reactant and product is at its lowest found, in a cell of its own with the whole layer. But Rh(acac)(cod)* was sought by landing the free molecule, so a lower form may lie behind a barrier. A path may pass through such a form, and the values still count from the given one.", "the_layer_alone_in_rev-vdW-DF2": {"copies_by_their_bonds": {"C to 1 Rh": 6, "C to 2 Rh; H to 1 Rh": 4}}, "search": "The learned potential PET-MAD began 32 scans, tried tops in 80 further arrangements of the spectators, and refined the lowest. A further search put DFT's top on the clean face among the spectators. DFT tried only the lowest few paths, and a lower one may exist. Moves between sites, of the spectators too, are taken to be faster than the step.", "known_errors": ["Against 15 barriers of small molecules on Ru, Rh, Ir and NiAl, derived from measurements (three are those of functionals that match molecular beams, one of them RPBE), the mean absolute error was 0.41 eV (46% of the mean size) in rev-vdW-DF2, 0.50 (55%) in r²SCAN+rVV10, 0.35 (39%) in optB88-vdW and 0.16 (18%) in RPBE. On average rev-vdW-DF2 put the 7 from the gas 0.56 eV (77%) too low, the 5 splittings on the surface 0.29 eV (31%) too low and the 3 recombinations 0.28 eV (22%) too high. In rev-vdW-DF2, 29 differences between them of over 0.2 eV (0.87 on average) were 58% off, and 86% had the right sign. So rev-vdW-DF2 missed our pass mark (0.2 eV and 25%, with differences under 50% off and 85% right in sign). RPBE met it. Trends between faces are barely tested. No measured case had a halogen, a precursor or a large ligand, or was on Mo or a silicide.", "In all 26 whole reactions that were checked against tabulated enthalpies (of metal halides, carbonyls and RuO₄), all four methods put the way from the gaseous precursor to the film too far uphill, by a mean 1.6 to 1.9 eV a molecule (47% to 57% of the mean size). Their spread doesn't show this error, and how it's shared among the steps is unknown.", "That check is of clean faces. Among spectators only two values were checked, water's binding among O on Ru and CO's barrier to burning among O on Rh (with 0.44 of a layer, against the measured 0.5), and the mean absolute error was 0.18 eV (20% of the mean size) in rev-vdW-DF2, 0.33 (37%) in r²SCAN+rVV10, 0.18 (21%) in optB88-vdW and 0.27 (30%) in RPBE. These are too few for a pass.", "A lower arrangement may exist. A fragment that is no step's reactant has seldom had such a start.", "Of 161 random states and tops on covered faces, a search twice as long from another seed found one lower by over 0.1 eV for 29 (18%), by 1.12 eV at most, and only a higher one for 25. It found one for 1 of the 2 that had none.", "In 14 random cases with no spin in the narrower cells, VASP's r²SCAN+rVV10 gave the saddles' heights over their two ends within 0.008 eV of this program's on average (1.0% of their mean size), and 0.04 eV at worst."], "outcome": "The top is a saddle that was converged on DFT's forces, with a negative curvature along its mode. DFT relaxations from its two sides gave the structures before and after it. Those could stop at 0.05 eV/Å, so either may be a shelf and no true minimum. It's the highest point of a path of several stages, not all of which DFT followed.", "top_above_the_reactants_eV": {"covered": {"rev-vdW-DF2": 0.31, "r²SCAN+rVV10": 0.47, "optB88-vdW": 0.22, "RPBE": -0.47, "range": "0.94 eV, 256% of their mean size (0.25 eV without RPBE)"}, "clean": {"rev-vdW-DF2": 0.23, "r²SCAN+rVV10": 0.29, "optB88-vdW": 0.22, "RPBE": 0.25}}, "top_above_the_free_molecule_eV": {"covered": {"rev-vdW-DF2": -0.66, "r²SCAN+rVV10": -1.16, "optB88-vdW": -0.89, "RPBE": 3.23, "range": "4.39 eV, 296% of their mean size (0.50 eV without RPBE)", "signs": "differ, but only by RPBE's"}, "clean": {"rev-vdW-DF2": -3.28, "r²SCAN+rVV10": -3.96, "optB88-vdW": -3.24, "RPBE": 0.09}}, "rise_of_the_top_from_the_clean_face_eV": {"rev-vdW-DF2": 2.62, "r²SCAN+rVV10": 2.81, "optB88-vdW": 2.34, "RPBE": 3.14, "range": "0.80 eV, 29% of their mean size (0.47 eV without RPBE)", "signs": "agree"}, "entrance": "PET-MAD pressed the molecule through the layer onto the slab and lifted it off in several ways, and DFT relaxed only the highest point of the lowest one or two, with the height of its centre held and springs that keep its bonds from stretching far, which can raise it. A point whose layer then moved by over 0.8 Å is passed over, so the easiest way in may be lower. It lay 4.9 Å from the slab, and at -0.37 eV against the free molecule in rev-vdW-DF2. So no clear barrier over the gas was seen, but the potential may hide one further in. The layer moved by up to 0.6 Å in that relaxation, so a point further in may lie higher.", "rates": {"about": "By transition-state theory, at kT/h over the highest in free energy of the top and the two sides, with no tunnelling, diffusion or count of equivalent paths. Where two fragments meet, a constant is per site, and is to be multiplied by both coverages. The adsorbate's atoms vibrate harmonically on a rigid slab, with imaginary modes and those under 50 cm⁻¹ raised to that, which understates the entropy of what is loosely bound. They leave out the layer's own vibrations and the entropy of its arrangements. The products apart have no energy here, so no rise to them is counted.", "°C": [200, 300, 400], "forward": {"rev-vdW-DF2_zero_point_change_to_the_top_eV": 0.01, "rev-vdW-DF2_prefactor_over_the_top_at_300_°C_per_s": "3.0e+13", "log10_rate_constant_per_s": {"rev-vdW-DF2": [10.0, 10.7, 11.1], "r²SCAN+rVV10": [8.4, 9.3, 10.0], "optB88-vdW": [11.1, 11.5, 11.9], "RPBE": [13.0, 13.1, 13.1], "range": [4.6, 3.8, 3.1], "range_without_RPBE": [2.7, 2.2, 1.9]}}, "from_the_gas": {"about": "Of an ideal gas that is trapped at every collision, and then either leaves or takes this step, on 15 sites a nm². It assumes a free way to where the path begins, which may be a ready hole in the layer, so the real chance may be orders of magnitude lower.", "collisions_per_site_and_s_at_10_Pa": [4600.0, 4200.0, 3800.0], "log10_chance_per_collision_if_the_way_in_is_free": {"rev-vdW-DF2": [-0.1, -0.6, -1.3], "r²SCAN+rVV10": [0.0, 0.0, 0.0], "optB88-vdW": [0.0, 0.0, -0.1], "RPBE": [-46.1, -39.2, -34.2], "range": [46.1, 39.2, 34.2], "range_without_RPBE": [0.1, 0.6, 1.3]}}}, "in_rev-vdW-DF2": {"apart": {"Rh(acac)(cod)*": "Rh to 5 Rh; C to 1 Rh (×2); O to 1 Rh (×2); C to 2 Rh; H to 1 Rh"}, "along_the_path": {"before": {"eV_against_the_top_on_the_structures_mesh": -0.02, "parting_Rh1–O15_Å": 2.28, "bonded": "Rh to 3 Rh; C to 1 Rh (×2); O to 1 Rh"}, "top": {"eV_against_the_top_on_the_structures_mesh": 0.0, "parting_Rh1–O15_Å": 2.41, "bonded": "Rh to 3 Rh; C to 1 Rh (×2); O to 1 Rh"}, "after": {"eV_against_the_top_on_the_structures_mesh": -0.04, "parting_Rh1–O15_Å": 3.03, "bonded": "Rh to 3 Rh; C to 1 Rh (×2); O to 1 Rh (×2)"}}, "at_the_top": {"bonds_to_the_slab_Å": {"Rh1–Rh(s)": [2.65, 2.65, 2.72], "C6–Rh(s)": [2.17], "O7–Rh(s)": [2.03], "C8–Rh(s)": [2.17]}, "own_bonds_Å": {"C2–C6": 1.51, "C6–O7": 1.32, "C6–C8": 1.47, "C8–C10": 1.45, "C10–C11": 1.51, "C10–O15": 1.27, "Rh1–C16": 2.17, "Rh1–C18": 2.15, "C16–C18": 1.41, "C18–C20": 1.51, "C20–C23": 1.54, "Rh1–C26": 2.15, "C23–C26": 1.52, "Rh1–C28": 2.16, "C26–C28": 1.42, "C28–C30": 1.51, "C16–C33": 1.52, "C30–C33": 1.54}, "bader_charge_e": -0.26, "bader_charges_e": {"Rh1": 0.4, "C2": 0.02, "C6": 0.62, "O7": -1.03, "C8": -0.13, "C10": 0.84, "C11": -0.01, "O15": -1.12, "C16": -0.09, "C18": -0.07, "C20": 0.04, "C23": 0.05, "C26": -0.08, "C28": -0.08, "C30": 0.05, "C33": 0.05}, "work_function_eV": {"the_layer_alone": 4.57, "with_it": 4.05}, "wavenumbers_cm-1": "45i 59 63 66 82 87 94 98 107 110 117 150 165 179 188 200 233 242 264 272 305 321 336 365 373 411 423 457 472 486 539 542 574 617 667 676 752 766 807 809 811 834 854 870 874 897 918 945 955 963 971 982 987 992 997 1052 1069 1135 1147 1156 1166 1180 1197 1207 1221 1249 1277 1281 1310 1314 1325 1332 1349 1355 1371 1401 1402 1404 1411 1417 1423 1438 1442 1460 1465 1472 2872 2889 2903 2911 2937 2949 2952 2955 2975 2975 2976 2985 2990 2991 3025 3032 3047 3062 3065", "to_the_nearest_spectators_Å": ["H17–H(l) 1.98", "H25–H(l) 2.07", "H19–H(l) 2.13"], "structure_Å": "Rh1 0.00 0.00 1.86; C2 2.54 4.60 2.37; H3 2.89 4.24 3.36; H4 2.20 5.64 2.46; H5 3.40 4.56 1.68; C6 1.45 3.69 1.88; O7 1.83 2.43 1.72; C8 0.06 4.06 2.15; H9 -0.03 5.03 2.67; C10 -1.01 3.14 2.45; C11 -1.91 3.50 3.61; H12 -1.32 3.68 4.52; H13 -2.64 2.70 3.79; H14 -2.46 4.43 3.40; O15 -1.25 2.07 1.83; C16 -1.44 -0.68 3.33; H17 -2.33 -0.12 3.04; C18 -1.05 -1.76 2.52; H19 -1.71 -2.03 1.68; C20 -0.08 -2.83 2.96; H21 0.21 -3.40 2.05; H22 -0.58 -3.56 3.63; C23 1.18 -2.25 3.62; H24 1.06 -2.18 4.71; H25 2.03 -2.93 3.45; C26 1.54 -0.87 3.07; H27 2.49 -0.82 2.53; C28 1.12 0.34 3.68; H29 1.74 1.22 3.49; C30 0.21 0.43 4.88; H31 -0.13 1.47 4.97; H32 0.79 0.22 5.81; C33 -1.01 -0.50 4.78; H34 -1.85 -0.07 5.35; H35 -0.80 -1.48 5.23; Rh(s) -0.86 -0.17 -0.71; Rh(s) 1.53 -1.11 0.00; Rh(s) 1.09 1.58 0.03; Rh(s) 0.47 4.26 0.03; H(l) -3.58 -0.62 1.58; H(l) 2.68 -3.96 1.79; H(l) -2.49 -4.02 1.66"}}, "notes": ["Where a top lies below the reactants or the products, the barrier is only the rise to the higher of those.", "In RPBE the reactant lies above the free molecule at this structure, so barriers and rates from that state mean little there."], "run_times": ["a search for a fragment's layers with the learned potential PET-MAD (240 atoms): 11,881 s on 16 vCPUs (Intel Xeon).", "anneals by molecular dynamics, and relaxations with a learned potential, and not DFT (160 atoms): 40 s on one shared H100.", "relaxations with a learned potential, and not DFT (160 atoms): 2 s on one shared H100.", "rev-vdW-DF2 relaxation of a slab in our DFT code, 4 runs (160 atoms): 486 to 2,025 s each on 16 vCPUs (AMD EPYC, Intel Xeon).", "rev-vdW-DF2 single point on a slab in our DFT code, with a search for lower electronic states, 4 runs (160 to 195 atoms): 374 to 1,451 s each on 16 vCPUs (AMD EPYC, Intel Xeon).", "a search for a fragment's poses with the learned potential PET-MAD (155 atoms): 2,779 s on 16 vCPUs (AMD EPYC).", "a search for a step's saddles with the learned potential PET-MAD, 3 runs (155 to 195 atoms): 2,451 to 4,296 s each on 16 vCPUs (AMD EPYC, Intel Xeon).", "a search for a fragment's poses among spectators with the learned potential PET-MAD (195 atoms): 2,829 s on 16 vCPUs (AMD EPYC).", "rev-vdW-DF2 search for a saddle and its ends in our DFT code, with the learned potential PET-MAD choosing the steps (195 atoms): 7,733 s on 16 vCPUs (Intel Xeon).", "r²SCAN+rVV10 single point on a slab in our DFT code, with a search for lower electronic states, 2 runs (160 to 195 atoms): 283 to 772 s each on 16 vCPUs (AMD EPYC, Intel Xeon).", "optB88-vdW single point on a slab in our DFT code, with a search for lower electronic states, 2 runs (160 to 195 atoms): 97 to 165 s each on 16 vCPUs (AMD EPYC, Intel Xeon).", "RPBE single point on a slab in our DFT code, with a search for lower electronic states, 2 runs (160 to 195 atoms): 133 to 202 s each on 16 vCPUs (AMD EPYC, Intel Xeon).", "rev-vdW-DF2 force constants of an adsorbate by finite differences in our DFT code, 6 runs (195 atoms): 2,773 to 8,114 s each on 16 vCPUs (Intel Xeon)."]}